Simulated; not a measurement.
{"fragment": "HCl", "formula": "HCl", "face": "TiSi(210)", "about": "Part of a network of reactions for the thermal atomic layer deposition of TiSi on itself. The slab was cut from the crystal at rev-vdW-DF2's lattice (a = 6.520, b = 3.632, c = 4.994 Å), and is 8.2 Å thick, with its lowest 56% of atoms held and Si outermost. In rev-vdW-DF2 it had the lowest surface energy of 38 endings of 9 low-index faces that aren't polar, each in its smallest cell, at chemical potentials midway between those of the film's equilibria with its two neighbouring solids. In rev-vdW-DF2's tests of this slab with Cl, CO and an adatom, a finer k-mesh than the energies' moved an energy of adsorption by up to 0.005 eV (0.3%), a wider cell (where the site was the same) by 0.006 eV (0.4%), and more held layers by 0.03 eV (1.6%), where the percentages are of those energies' mean size.", "method": "Plane-wave PAW DFT. rev-vdW-DF2 made the structures and vibrations, from starts that learned potentials proposed, and r²SCAN+rVV10, optB88-vdW and RPBE are single points on those structures. optB88-vdW is close kin to rev-vdW-DF2, so their agreement shows little, and RPBE has no dispersion, so it binds large fragments too weakly. A star marks what is adsorbed. Each fragment is alone in its cell on a clean face, where a film that grows is crowded and rough. Energies are electronic, with no zero-point energy unless they say so. The slab is Ti32Si32, with its lowest 36 atoms held, in a cell of 0.97 nm² by 25 Å, with a dipole correction. Its k-mesh is 2×2 shifted for structures and 3×3 shifted for energies, which are extrapolated from a Gaussian smearing of 0.2 eV. Each energy had a search for lower electronic states. rev-vdW-DF2's also tested for a magnet, and the other methods have spin only where it found one. Free molecules and solids were relaxed in rev-vdW-DF2 too, in cells and meshes of their own, and each method has one cutoff for them and the slab. Atoms count as bonded within 1.22 times the sum of their covalent radii plus 0.1 Å, and hollows of different stacking aren't told apart. Wavenumbers are with the slab held still, so by the reduced mass the stretch of a bond to one of its atoms is too low, by up to about half where that atom is much the lighter.", "search": "The learned potential PET-MAD relaxed 32 starts, which were made by docking it at random sites. It then tried 16 changes to the lowest. Another learned potential relaxed 48 more starts. DFT relaxed 3 of the proposed structures.", "known_errors": ["Against 9 binding energies of H, O and small molecules on Ru, Rh and Ir, derived from measurements, the mean absolute error was 0.33 eV (29% of the mean size) in rev-vdW-DF2, 0.49 (43%) in r²SCAN+rVV10, 0.33 (29%) in optB88-vdW and 0.29 (25%) in RPBE. In rev-vdW-DF2, all of them were too strong. RPBE's error is mostly that of NH₃ and two alkanes, which it binds too weakly or not at all. In rev-vdW-DF2, 7 differences between them of over 0.2 eV (0.61 on average) were 25% off, and 100% had the right sign. So rev-vdW-DF2 missed our pass mark (0.2 eV and 25%, with differences under 50% off and 85% right in sign). Trends between faces are barely tested. No measured case had a halogen, a precursor or a large ligand, or was on Mo or a compound.", "A random 75 early fragments were searched again, about three times as hard and from another seed. In rev-vdW-DF2 that found a state over 0.1 eV lower (3% of a mean formation energy) in 6 of them, by at most 0.8 eV. The larger ones among them had had about 50 to 65 starts on PET-MAD, where later ones have 112."], "first_starts_that_became_something_else_on_PET-MAD": {"Cl* + H*": 21}, "adsorption_energy_eV": {"reaction": "HCl(g) → HCl*", "rev-vdW-DF2": -0.47, "r²SCAN+rVV10": -0.51, "optB88-vdW": -0.49, "RPBE": -0.07, "range": "0.44 eV, 114% of their mean size (0.04 eV without RPBE)", "signs": "agree"}, "desorption": {"about": "Whole, by detailed balance with an ideal gas, assuming that every collision sticks with no barrier, on 15 sites a nm². It may react sooner. The adsorbate's atoms vibrate harmonically on a rigid slab, with imaginary modes and those under 50 cm⁻¹ raised to that, which understates the entropy of what is loosely bound.", "°C": [200, 300, 400], "rev-vdW-DF2_zero_point_change_on_adsorbing_eV": 0.04, "free_energy_of_adsorption_at_10_Pa_eV": {"rev-vdW-DF2": [0.55, 0.75, 0.95], "r²SCAN+rVV10": [0.5, 0.71, 0.9], "optB88-vdW": [0.53, 0.73, 0.93]}, "log10_rate_constant_per_s": {"rev-vdW-DF2": [9.9, 10.6, 11.1], "r²SCAN+rVV10": [9.5, 10.3, 10.8], "optB88-vdW": [9.7, 10.5, 11.0], "range": [0.4, 0.3, 0.3]}, "unbound_at_this_structure_or_too_weakly_bound_for_a_rate_in": ["RPBE"]}, "in_rev-vdW-DF2": {"bonded": "Cl to 1 Ti", "bonds_to_the_slab_Å": {"Cl1–Ti(s)": [2.66]}, "own_bonds_Å": {"Cl1–H2": 1.3}, "bader_charge_e": -0.03, "bader_charges_e": {"Cl1": -0.31, "H2": 0.28}, "work_function_eV": {"clean": 4.59, "with_it": 4.16}, "d_band_centre_of_the_bonded_atoms_when_clean_eV": 0.99, "largest_move_of_a_slab_atom_Å": 0.1, "wavenumbers_cm-1": "47 66 133 207 365 2687", "poses_and_their_eV_above_it_on_the_structures_mesh": [["Cl to 1 Ti", 0.0], ["no bond to the slab", 0.24]], "structure_Å": "Cl1 0.00 0.00 2.32; H2 0.95 0.83 2.66; Ti(s) 0.27 -0.03 -0.32"}, "run_times": ["a search for a fragment's poses with the learned potential PET-MAD (66 atoms): 231 s on 16 vCPUs (Intel Xeon).", "relaxations with a learned potential, and not DFT (66 atoms): 7 s on one shared H100.", "rev-vdW-DF2 relaxation of a slab, 4 runs (64 to 66 atoms): 52 to 82 s each on 16 vCPUs (AMD EPYC, Intel Xeon).", "rev-vdW-DF2 single point on a slab, with a search for lower electronic states, 3 runs (64 to 66 atoms): 60 to 533 s each on 16 vCPUs (AMD EPYC, Intel Xeon).", "r²SCAN+rVV10 single point on a slab, with a search for lower electronic states, 2 runs (64 to 66 atoms): 101 to 346 s each on 16 vCPUs (AMD EPYC, Intel Xeon).", "optB88-vdW single point on a slab, with a search for lower electronic states, 2 runs (64 to 66 atoms): 72 to 73 s each on 16 vCPUs (Intel Xeon).", "RPBE single point on a slab, with a search for lower electronic states, 2 runs (64 to 66 atoms): 25 to 32 s each on 16 vCPUs (AMD EPYC, Intel Xeon).", "rev-vdW-DF2 force constants of an adsorbate by finite differences in the DFT code (66 atoms): 210 s on 16 vCPUs (Intel Xeon)."]}